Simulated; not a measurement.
{"formula": "K5PaF9", "space_group": "Cmc2_1", "property": "magnetic ground state among collinear orders", "method": {"name": "r²SCAN", "program": "dft", "known_error": "On compounds of Ce, Yb and the actinides in our tests, it told rightly whether a magnet has a net moment or is an antiferromagnet in 29 of 41, and gave moments to 30 of 43 that have no magnetic order. Its competing phases and elements may have used any of our builds. Put on one zero, their energies agreed within 0.13 meV per atom in nine of ten, but about one magnetic run in fifty ended in another state."}, "notes": ["The moments are spins alone, and a site's is that within a sphere whose radius is about 0.4 of its atom's shortest bond.", "The values with spin–orbit coupling rest on a further run, with no atom moved and the spins started along c. All the others leave it out.", "Few compounds of Pa have been made, so a missing competing phase is likelier than usual.", "A partly filled 5f shell has several states in r²SCAN, and a calculation can end in one that is up to 0.1 eV per atom above the lowest, with another gap and another ranking of the magnetic orders.", "The moments on protactinium are the spins alone, without the orbital moment, which opposes the spin and is usually as large or larger. The real moments on protactinium, and their order, may be quite different, or they may vanish.", "This is the lowest state found from ten collinear starts.", "r²SCAN puts the filled 5f levels of protactinium too high and the empty ones too low, so the real gap may be much wider than r²SCAN's, as it was by 1.5 to 2 eV in our tests of three dioxides.", "With spin–orbit coupling a gap in r²SCAN is usually too narrow, so it needn't be nearer the real one than the gap without."], "caution": "Some of these results are doubtful; see the notes after them.", "values": {"magnetic_order": "ferromagnetic", "kind_of_order_is_decided_in_this_method": false, "net_moment_μB_per_formula_unit": 1.0, "magnetisation_T": 0.045, "site_moments_μB": {"Pa": 0.81}, "with_spin_orbit": {"sizes_of_spin_moments_μB": {"Pa": 0.76}, "net_spin_moment_μB_per_formula_unit": 0.94}, "without_it_on_the_same_k_points": {"sizes_of_spin_moments_μB": {"Pa": 0.81}, "net_spin_moment_μB_per_formula_unit": 1.0}}, "structure": {"cell": {"a": 7.843, "b": 12.7, "c": 10.479}, "sites": [["K", "4a", 0, 0.0761, 0], ["K", "8b", 0.241, 0.141, 0.344], ["K", "8b", 0.2514, 0.1019, 0.6915], ["Pa", "4a", 0, 0.3381, 0.544], ["F", "4a", 0, 0.0204, 0.2528], ["F", "4a", 0, 0.1509, 0.5172], ["F", "4a", 0, 0.2485, 0.7466], ["F", "4a", 0, 0.3021, 0.3323], ["F", "4a", 0, 0.4549, 0.708], ["F", "8b", 0.1805, 0.4719, 0.4748], ["F", "8b", 0.2264, 0.2183, 0.0661]], "relaxed_in": "r²SCAN", "starting_structure": "a guess, made by putting other elements into another crystal's structure, and relaxing or resizing it with learned potentials"}, "ground_state": {"method": "r²SCAN", "program": "dft", "energy_above_hull_meV_per_atom": 0}, "notes_on_the_results": {"notes": ["The lowest orders that were compared lie within 1 meV per magnetic atom of each other, so in this method the crystal would order only below about 10 K, if at all, unless other pairs of spins couple more strongly.", "The magnetic order is undecided, since the lowest states are too close to rank with confidence. One of them has opposed spins and no net moment, and the values are for another."]}}